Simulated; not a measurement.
{"formula": "CeS2", "space_group": "P2_1/c", "property": "plasma frequency and Fermi velocity", "method": {"name": "r²SCAN", "program": "The DFT code and BoltzTraP2 26.3.1", "known_error": "In our tests on 28 metals, its plasma frequencies missed the measured ones by 13% in the median and were mostly too high, most of all in the magnets Fe and FeSn, at 1.7 and 2.6 times the measured."}, "notes": ["BoltzTraP2 interpolated the bands from 562 irreducible k-points. The sums over the Fermi surface are at 300 K, without spin–orbit coupling. The plasma frequency is Drude's, unscreened. All electrons are taken to have one mean free path λ, which isn't calculated. Correlations that make electrons heavier are left out.", "These are the figures of the magnetic order that is given, and can change much with that order.", "Where Ce's 4f states lie at the Fermi level, their correlation can make the real velocity and plasma frequency far lower.", "The remaining notes are on the crystal's structure and ground state.", "r²SCAN leaves the 4f electron of trivalent Ce at the Fermi level, which can make an insulator a metal. A partly filled 4f shell has several states in r²SCAN, and a calculation can end in one that is up to 0.1 eV per atom above the lowest.", "r²SCAN can give a metal moments that are too large, or that the real one lacks, and can choose the wrong order."], "caution": "Some of these results are doubtful; see the notes after them.", "structure": {"cell": {"a": 8.152, "b": 4.083, "c": 8.122, "beta": 90.15}, "sites": [["Ce", "4e", 0.2229, 0.2121, 0.3718], ["S", "4e", 0.1345, 0.7395, 0.1258], ["S", "4e", 0.4971, 0.6525, 0.3937]], "relaxed_in": "r²SCAN", "starting_structure": "a calculated one from the Materials Project"}, "values": {"plasma_frequency_eV": 0.2, "rms_fermi_velocity_1e5_m_per_s": 1.42, "resistivity_times_mean_free_path_1e-16_ohm_m2": null, "lowest_plasma_frequency_eV": 0.14, "highest_plasma_frequency_eV": 0.24, "resistivity_times_mean_free_path_along_best_axis_1e-16_ohm_m2": null, "resistivity_times_mean_free_path_along_worst_axis_1e-16_ohm_m2": null, "spin_polarisation_of_current_percent": 99}, "ground_state": {"method": "r²SCAN", "program": "dft", "energy_above_hull_meV_per_atom": 8, "magnetic_order": "ferromagnetic", "kind_of_order_is_decided_in_this_method": false}, "notes_on_the_results": {"notes": ["The plasma frequency is 0.24 eV at 8° from the normal to the ab plane, 0.21 along b and 0.14 at 8° from a, with a root mean square of 0.20.", "The resistivity times λ is 1700 × 10⁻¹⁶ Ω m² at 5° from the normal to the ab plane, 2500 along b and 5100 at 5° from a, with a harmonic mean of 2500. A product of over 999 isn't given as a value, since it is only rough, and the k-mesh's noise can make it far too low.", "The mean plasma frequency is 0.20 eV for the majority spin and 0.01 eV for the minority spin, which add in squares. In these sums the two spins have 0.02 and 0.00 states per eV and atom. With one relaxation time, the current's spin polarisation is 99%, in favour of the majority spin.", "A plasma frequency under 0.2 eV may be mostly the k-mesh's noise.", "In this method it has few carriers, whose number rests on a slight overlap of the bands, so these figures are only rough.", "The remaining notes are on the crystal's structure and ground state.", "The magnetic order is undecided, since the lowest states are too close to rank with confidence.", "The ground state's bands, in r²SCAN, touch or overlap only slightly, and that functional can close a real gap."]}, "run_times": {"this_property": ["r²SCAN single point with band energies, 5 runs (12 atoms, 336 k-points, spin-polarised): from 4.6 min (bands at 82 k-points) to 5.8 min (bands at 320 k-points) on 16 vCPUs (AMD EPYC), summing to 26 min.", "BoltzTraP2, band interpolation and Boltzmann transport, 3 runs (12 atoms, 6 bands): from 2 s (82 irreducible k-points) to 3 s (562 irreducible k-points) on 4 vCPUs (AMD EPYC), summing to 8 s.", "Together these used 6.9 vCPU-hours."]}}